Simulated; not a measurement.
{"formula": "Y2PTe", "space_group": "P6_3/mmc", "property": "surface energy and work function", "of": {"face": "(1 0 -1 1)", "terminations": ["Y, with P at 1.51 Å beneath it as cut", "Te, with Y at 0.65 Å and P at 1.43 Å beneath it as cut"]}, "method": {"name": "r²SCAN+rVV10 on a slab", "program": "dft", "known_error": "In our r²SCAN tests, work functions were 0.2 eV too low on average and up to 0.7 (37 faces of 16 crystals), and five elements' mean surface energies within 21% of measurement; compounds' are untested."}, "notes": ["The surface stress is rough: in our test on one face of a metal, it went from 0.8 to 1.9 N/m with the mesh and the thickness.", "The cut isn't flat, but goes round some atoms.", "The cut breaks 8.4 Y–Te (3.13 Å) and 6.7 Y–P (2.80 Å) bonds per nm², for the two new faces together.", "The slab's two sides differ, so its energy and stress are their means, and any pair of numbers is in the order of the terminations.", "The slab is bare and stoichiometric. A learned potential (PET-OMat) chose its cut and starting positions, from which r²SCAN+rVV10 relaxed it, with its middle held. A reconstruction may have been missed, and no other thickness was tried.", "The values leave out spin–orbit coupling."], "caution": "The crystal's structure or ground state is in some doubt; see the notes after the results.", "values": {"mean_surface_energy_J_per_m2": 1.2, "work_function_eV": [2.91, 3.58], "mean_tensile_surface_stress_averaged_over_directions_N_per_m": 0.9, "outer_atoms_move_out_from_slab_middle_A": [{"Y": -0.33}, {"Te": 0.06}]}, "structure": {"cell": {"a": 4.099, "c": 14.135}, "sites": [["Y", "4f", "1/3", "2/3", 0.6052], ["P", "2a", 0, 0, 0], ["Te", "2c", "1/3", "2/3", 0.25]], "relaxed_in": "r²SCAN+rVV10", "starting_structure": "a guess, made by putting other elements into another crystal's structure, and relaxing or resizing it with learned potentials", "slab": {"atoms": 24, "thickness_A": 10.3, "surface_cell": {"a": 4.1, "b": 14.72, "gamma": 82.0}}}, "ground_state": {"method": "r²SCAN+rVV10", "program": "dft", "energy_above_hull_meV_per_atom": 0, "magnetic_order": "none"}, "notes_on_the_results": {"notes": ["Another cut of this face gives 1.23 J/m².", "The remaining notes are on the crystal's structure and ground state.", "Learned potentials relaxed some other structures of this formula and put them higher, and DFT didn't calculate them, so one may still be lower."]}, "run_times": {"this_property": ["The learned potential PET-OMat, first guess at the structure, which DFT may not use (8 atoms): 9 s on 4 vCPUs (AMD EPYC).", "The learned potential PET-OMat, screening and relaxations of candidate slabs, 3 runs (at most 112 atoms): from 18 s (1 face) to 2.5 min (13 faces) on 16 vCPUs, summing to 3.5 min.", "r²SCAN+rVV10 relaxation in a fixed cell, 4 runs (cell with vacuum, 4 steps): from 33 s (24 atoms, 27 k-points) to 3.0 min (48 atoms, 15 k-points) on 16 vCPUs, summing to 4.9 min.", "r²SCAN+rVV10 single point, 8 runs: from 28 s (16 atoms, 560 k-points) to 2.2 min (48 atoms, 28 k-points, cell with vacuum) on 16 vCPUs, summing to 7.1 min.", "Together these used 4.1 vCPU-hours.", "These runs were for 4 cuts of its faces together."]}}